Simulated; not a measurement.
{"formula": "Sr2Rh5Bi4", "space_group": "Fmmm", "property": "plasma frequency and Fermi velocity", "method": {"name": "r²SCAN", "program": "The DFT code and BoltzTraP2 26.3.1", "known_error": "In our tests on 28 metals, its plasma frequencies missed the measured ones by 13% in the median and were mostly too high, most of all in the magnets Fe and FeSn, at 1.7 and 2.6 times the measured."}, "notes": ["BoltzTraP2 interpolated the bands from 957 irreducible k-points. The sums over the Fermi surface are at 300 K, without spin–orbit coupling. The plasma frequency is Drude's, unscreened. All electrons are taken to have one mean free path λ, which isn't calculated. Correlations that make electrons heavier are left out."], "values": {"plasma_frequency_eV": 3.03, "rms_fermi_velocity_1e5_m_per_s": 3.98, "resistivity_times_mean_free_path_1e-16_ohm_m2": 23.6, "lowest_plasma_frequency_eV": 2.03, "highest_plasma_frequency_eV": 4.32, "resistivity_times_mean_free_path_along_best_axis_1e-16_ohm_m2": 12.6, "resistivity_times_mean_free_path_along_worst_axis_1e-16_ohm_m2": 45.2}, "structure": {"cell": {"a": 6, "b": 10.753, "c": 16.252}, "sites": [["Sr", "8i", 0, 0, 0.3769], ["Rh", "4a", 0, 0, 0], ["Rh", "8e", 0.25, 0.25, 0], ["Rh", "8f", 0.25, 0.25, 0.25], ["Bi", "16m", 0, 0.1618, 0.1272]], "relaxed_in": "r²SCAN", "starting_structure": "a calculated one from the Alexandria database"}, "ground_state": {"method": "r²SCAN", "program": "dft", "energy_above_hull_meV_per_atom": 112, "magnetic_order": "none"}, "notes_on_the_results": {"notes": ["The plasma frequency is 4.32 eV along c, 2.17 along a and 2.03 along b, with a root mean square of 3.03. On their own k-mesh, these sums have 0.53 states per eV and atom at the Fermi level.", "The resistivity times λ is 12.6 × 10⁻¹⁶ Ω m² along c, 39.0 along a and 45.2 along b, with a harmonic mean of 23.6."]}, "run_times": {"this_property": ["r²SCAN single point with band energies, 7 runs (11 atoms, 192 k-points): from 13 s (bands at 70 k-points) to 67 s (bands at 957 k-points) on 16 vCPUs, summing to 4.4 min.", "BoltzTraP2, band interpolation and Boltzmann transport, 4 runs (11 atoms, 7 bands): from 2 s (70 irreducible k-points) to 7 s (957 irreducible k-points) on 4 vCPUs, summing to 16 s.", "Together these used 71 vCPU-minutes."]}}